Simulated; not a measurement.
{"formula": "Tl6MgCl8", "space_group": "Fm-3m", "property": "effective masses", "method": {"name": "r²SCAN+rVV10 without spin–orbit coupling or phonons, as the bare bands' conductivity masses, averaged over each edge's carriers at 300 K", "program": "The DFT code and BoltzTraP2 26.3.1", "known_error": "Without spin–orbit coupling, masses in compounds of Tl, Pb, Bi, Po or At can be far off, and in our tests on two lead chalcogenides were about four times the measured ones or more."}, "notes": ["The distance to the next band is the least at one k-point, among the states within 0.1 eV of the edge.", "Spin–orbit coupling on its heavy atoms can change the masses markedly.", "The remaining notes are on the crystal's structure and ground state.", "Without spin–orbit coupling, the gap in r²SCAN+rVV10 of a halide of Tl or Pb is typically about 10% too narrow.", "With spin–orbit coupling a gap in r²SCAN+rVV10 is usually too narrow, so it needn't be nearer the real one than the gap without."], "caution": "The crystal's structure or ground state is in some doubt; see the notes after the results.", "structure": {"cell": {"a": 12.543}, "sites": [["Tl", "24d", 0, 0.25, 0.25], ["Mg", "4a", 0, 0, 0], ["Cl", "8c", 0.25, 0.25, 0.25], ["Cl", "24e", 0.203, 0, 0]], "relaxed_in": "r²SCAN+rVV10", "starting_structure": "a calculated one, made by putting other elements into a structure from the Materials Project or the Crystallography Open Database and relaxing it with the learned potential PET-OMat"}, "values": {"electron_mass_mₑ": 0.34, "electron_density_of_states_mass_mₑ": 0.33, "effective_density_of_conduction_states_at_300_K_per_cm3": 4.8e+18, "conduction_bottom_at": "Γ", "distance_to_the_next_conduction_band_eV": 0.39, "hole_mass_mₑ": 0.74, "hole_density_of_states_mass_mₑ": 1.9, "effective_density_of_valence_states_at_300_K_per_cm3": 6.5e+19, "valence_top_at": "Γ", "distance_to_the_next_valence_band_eV": 0.0}, "ground_state": {"method": "r²SCAN+rVV10", "program": "dft", "energy_above_hull_meV_per_atom": 58, "magnetic_order": "none"}, "notes_on_the_results": {"notes": ["Three bands meet at the valence top, to within 5 meV.", "The remaining notes are on the crystal's structure and ground state.", "Another structure of this formula, one from Alexandria in space group R-3, lies 30 meV per atom below the crystal."]}, "run_times": {"this_property": ["r²SCAN+rVV10 single point with band energies (15 atoms, 3×3×3 k-mesh, bands at 10 k-points): 14 s on 4 vCPUs (Intel Xeon).", "r²SCAN+rVV10 single point with band energies, 5 runs (15 atoms, 3×3×3 k-mesh): from 11 s (bands at 57 k-points) to 25 s (bands at 320 k-points) on 16 vCPUs, summing to 81 s.", "BoltzTraP2, band interpolation and Boltzmann transport (15 atoms, 7 bands, 208 irreducible k-points): 7 s on 4 vCPUs (Intel Xeon).", "Together these used 23 vCPU-minutes."]}}